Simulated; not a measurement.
{"formula": "LiAuI2", "space_group": "R-3m", "property": "refractive index and optical absorption", "method": {"name": "r²SCAN+rVV10 by independent particles, moved to HSE06's gap, without excitons, local fields, phonons or spin–orbit coupling", "program": "dft", "known_error": "In our tests on 54 crystals with direct gaps over 1.2 eV, it missed the refractive index measured below the gap by 3% on average, while Abbe numbers were about a quarter too high, and absorption near the edge was often only half the measured."}, "notes": ["If p, d or f levels of Au and I form a band edge, spin–orbit coupling mixes them, which can brighten a weak or forbidden transition, though not one that parity forbids, and can shrink the spread between polarisations.", "The onsets share the error of HSE06's gap. In our tests on 150 semiconductors to which it gave 1 to 4 eV, HSE06 missed the measured gap by 0.3 eV on average, and was up to about 1 eV too narrow in ionic ones.", "The remaining notes are on the crystal's structure and ground state.", "In our tests on compounds of Rh, Ir, Pd, Pt or Au with oxygen or a halogen, the gap in r²SCAN+rVV10 was typically 30 to 50% narrower than HSE06's, which may itself be too wide.", "With spin–orbit coupling a gap in r²SCAN+rVV10 is usually too narrow, so it needn't be nearer the real one than the gap without."], "caution": "Some of these results are doubtful; see the notes after them.", "values": {"refractive_index_at_long_wavelengths": 2.09, "electronic_permittivity": 4.36, "refractive_index_at_589_nm": 2.17, "refractive_index_at_589_nm_by_polarisation": {"across c": 1.98, "along c": 2.5}, "birefringence_at_long_wavelengths": 0.449, "birefringence_at_589_nm": 0.513, "abbe_number": 19, "onset_of_direct_absorption_at_1_per_μm_eV": 3.81, "onset_above_band_gap_eV": 0.62, "onset_of_direct_absorption_at_10_per_μm_eV": 4.64, "direct_absorption_at_589_nm_per_μm": 0, "efficiency_of_an_ideal_solar_cell_0.5_μm_thick_by_direct_absorption_percent": 0.5}, "structure": {"cell": {"a": 4.298, "c": 24.685}, "sites": [["Li", "3a", 0, 0, 0], ["Au", "3b", 0, 0, 0.5], ["I", "6c", 0, 0, 0.3965]], "relaxed_in": "r²SCAN+rVV10", "starting_structure": "a calculated one from the Alexandria database"}, "ground_state": {"method": "r²SCAN+rVV10", "program": "dft", "energy_above_hull_meV_per_atom": 104, "magnetic_order": "none"}, "notes_on_the_results": {"notes": ["Every transition is moved up by 0.70 eV, which makes the least direct gap 3.48 eV, as in HSE06. The band gap in HSE06 is 3.19 eV, and without phonons nothing is absorbed between the two.", "The transition across r²SCAN+rVV10's least direct gap, at Γ, is forbidden or nearly so: its Kane energy 2|p|²/m is under 0.01 eV. The first transition at that point whose mean Kane energy is 1 eV or more lies 1.45 eV higher.", "Direct absorption that is under 1 per μm, but can still matter in a thick piece, begins at the least direct gap of 3.48 eV.", "Some polarisation reaches 1 per μm at 3.71 eV, and at 3.97 eV all of them do, a spread of 0.27 eV. By axis, it is first reached at 3.71 eV across c and 3.97 eV along c.", "Up to 10 eV, the mean ε₂, smoothed by 0.1 eV, has peaks of 8.7 at 5.3 eV and 6.4 at 7.9 eV.", "Sunlight (AM1.5G) offers 1.1 mA/cm² above the band gap of 3.19 eV, of which a film 500 nm thick on a mirror, with no reflection at its front, absorbs 0.2 by direct transitions. With only the radiative loss of a perfect absorber with that gap, a film's efficiency would be 0.5%.", "Spin–orbit coupling, which is left out, narrows the least direct gap by 0.38 eV, and may move the onsets by as much. A solar cell's efficiency could be far from this one."]}, "run_times": {"this_property": ["HSE06 single point with band energies (4 atoms, 81 k-points, bands at 3 k-points): 16 s on 16 vCPUs (Intel Xeon).", "r²SCAN+rVV10 single point with independent-particle optics (4 atoms, 196 k-points, 52 bands, k·p interpolation between the k-points): 36 s on 4 vCPUs (Intel Xeon).", "r²SCAN+rVV10 single point with independent-particle optics (4 atoms, 196 k-points, 1 k-point for the optics, 11 empty bands): 18 s on 4 vCPUs (Intel Xeon).", "Together these used 7.9 vCPU-minutes."]}}